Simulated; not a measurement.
{"formula": "Y3CuAl3", "space_group": "C2/m", "property": "relaxed structure and formation energy", "method": {"name": "r²SCAN", "program": "dft", "known_error": "On alloys and other crystals with few anions or none in our tests, it missed measured formation enthalpies by 0.05 eV per atom and volumes by 1.5% on average. Its competing phases and elements may have used any of our builds. Put on one zero, their energies agreed within 0.13 meV per atom in nine of ten, but about one magnetic run in fifty ended in another state."}, "notes": ["A learned potential took the relaxation's first steps, and DFT finished it. No distortion of lower symmetry was looked for, except any that an order of spins or orbitals brings, so the crystal may be unstable against one.", "The hull is built from a list of measured and predicted phases of these elements, in the same method. Most of those were relaxed by a learned potential and then loosely by DFT, which in a few left the potential's cell as it was.", "In our tests the cohesive energies of 22 transition metals missed by 0.4 eV per atom on average, and a compound carries its elements' errors in proportion.", "The states at the Fermi level are averaged over about 0.1 eV.", "A label such as Y1 counts that element's sites, in the structure's order.", "The formation energy is relative to hcp Y (ferromagnetic in r²SCAN, unlike the real metal; the moments lower that metal by about 40 meV per Y atom), fcc Cu and fcc Al.", "Our list of phases has no other structure of this formula, so none was compared."], "caution": "Some of these results are doubtful; see the notes after them.", "structure": {"cell": {"a": 10.815, "b": 4.388, "c": 14.365, "beta": 110.54}, "sites": [["Y", "4i", 0.0304, 0, 0.3826], ["Y", "4i", 0.1015, 0, 0.9204], ["Y", "4i", 0.2483, 0, 0.2287], ["Cu", "4i", 0.2511, 0, 0.6016], ["Al", "4i", 0.3558, 0, 0.4597], ["Al", "4i", 0.3906, 0, 0.923], ["Al", "4i", 0.453, 0, 0.7602]], "relaxed_in": "r²SCAN", "before_relaxation": {"source": "a calculated one from the Alexandria database", "space_group": "C2/m", "cell": {"a": 10.798, "b": 4.415, "c": 14.39, "beta": 110.55}, "sites": [["Y", "4i", 0.0324, 0, 0.3828], ["Y", "4i", 0.1014, 0, 0.921], ["Y", "4i", 0.2474, 0, 0.2287], ["Cu", "4i", 0.251, 0, 0.6023], ["Al", "4i", 0.3594, 0, 0.4593], ["Al", "4i", 0.3897, 0, 0.9234], ["Al", "4i", 0.4559, 0, 0.7618]]}}, "values": {"formation_energy_eV_per_atom": -0.451, "energy_above_hull_meV_per_atom": 30, "cohesive_energy_eV_per_atom": 4.31, "band_gap_eV": 0.0, "states_at_fermi_level_per_eV_per_atom": 0.63, "unenhanced_sommerfeld_coefficient_mJ_per_K2_per_mol_of_atoms": 1.49, "density_g_per_cm3": 4.28, "volume_Å3_per_atom": 22.8, "magnetic_order": "ferromagnetic", "kind_of_order_is_decided_in_this_method": true, "net_moment_μB_per_formula_unit": 0.6, "dimensions_of_bonding": 3, "is_polar": false, "nearest_neighbours_Å": {"Cu–Al": 2.49, "Al–Al": 2.61, "Y–Al": 3.05}, "neighbours": {"Y1": "7 Al at 3.05 to 3.33 Å, 4 Cu (1 at 3.13, 2 at 3.17 and 1 at 3.21 Å) and 4 Y (1 at 3.66, 1 at 3.75 and 2 at 3.78 Å)", "Y2": "7 Al at 3.11 to 3.18 Å and 6 Y at 3.63 to 3.90 Å", "Y3": "6 Al at 3.09 to 3.18 Å, 2 Cu at 3.28 Å and 6 Y at 3.63 to 3.81 Å", "Cu": "4 Al (2 at 2.49, 1 at 2.54 and 1 at 2.66 Å) and 6 Y at 3.13 to 3.28 Å", "Al1": "3 Cu (2 at 2.49 and 1 at 2.66 Å), 1 Al at 2.92 Å and 6 Y at 3.08 to 3.33 Å", "Al2": "2 Al at 2.61 and 2.65 Å (108° apart) and 7 Y at 3.09 to 3.17 Å", "Al3": "1 Cu at 2.54 Å, 1 Al at 2.65 Å (Cu–Al–Al 113°) and 7 Y (2 at 3.05, 2 at 3.13 and 3 at 3.18 Å)"}, "shortest_distances_of_other_pairs_Å": {"Cu–Cu": 3.65}, "lowest_mixture_of_other_formulas": [{"formula": "YAl", "space_group": "Pbcm", "share_of_atoms": 0.571, "formation_energy_eV_per_atom": -0.479, "structure_is_by_analogy": true}, {"formula": "YCuAl", "space_group": "P-62m", "share_of_atoms": 0.429, "formation_energy_eV_per_atom": -0.483, "structure_is_from": "the Materials Project"}], "energy_above_that_mixture_meV_per_atom": 30}, "notes_on_the_results": {"notes": ["The relaxed crystal is itself among the listed phases, one from Alexandria.", "DFT often gives a metal weak moments that the real one lacks, so this one's may not be real."]}, "run_times": {"relaxation_and_ground_state": ["The learned potential PET-MAD, first guess at the structure, which DFT may not use (14 atoms): 15 s on 4 vCPUs (AMD EPYC).", "r²SCAN single point, 2 runs (14 atoms): 15 s (120 k-points, light settings) and 34 s (36 k-points, spin-polarised) on 4 vCPUs (AMD EPYC).", "r²SCAN single point, 10 runs: from 10 s (14 atoms, 120 k-points, spin-polarised, light settings) to 69 s (28 atoms, 60 k-points, spin-polarised, light settings) on 16 vCPUs (AMD EPYC), summing to 4.7 min.", "r²SCAN relaxation, 2 runs (14 atoms, 144 k-points, 5 steps): 14 s and 28 s (spin-polarised) on 16 vCPUs (AMD EPYC).", "r²SCAN single point with band energies (14 atoms, 288 k-points, bands at 232 k-points, spin-polarised): 39 s on 16 vCPUs (AMD EPYC).", "Together these used 1.7 vCPU-hours."]}}